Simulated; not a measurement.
{"formula": "K2CdFeF6", "space_group": "I4/mmm", "property": "effective masses", "method": {"name": "r²SCAN+U without spin–orbit coupling or phonons, as the bare bands' conductivity masses, averaged over each edge's carriers at 300 K", "program": "Our DFT code and BoltzTraP2 26.3.1"}, "notes": ["A carrier's mass is the harmonic mean over directions.", "The distance to the next band is the least at one k-point, among the states within 0.1 eV of the edge.", "The moments are held in their order, which a real crystal may have lost at 300 K. Another order, even of nearly the same energy, can halve or double a heavy mass.", "Values are capped at 50 mₑ. A heavier mass is only rough, and the interpolation's noise can make it far too light.", "These masses can depend strongly on the U, and with the same U two codes differed by a quarter in one of our tests. Real carriers in such a crystal may hop as small polarons, which are left out.", "The remaining notes are on the crystal's structure and ground state.", "In our tests on five chlorides and bromides, the gap in r²SCAN with a U was up to 1.5 eV too narrow. We have tested no fluoride, whose gap may be several eV too narrow.", "r²SCAN+U can choose the wrong magnetic order, or give one to a crystal that really has none."], "caution": "Some of these results are doubtful; see the notes after them.", "values": {"electron_mass_mₑ": 0.53, "electron_masses_by_direction_mₑ": {"in the ab plane": 0.52, "along c": 0.55}, "electron_density_of_states_mass_mₑ": 0.52, "effective_density_of_conduction_states_at_300_K_per_cm3": 9.5e+18, "distance_to_the_next_conduction_band_of_its_spin_eV": 1.3, "hole_mass_mₑ": "over 50", "hole_masses_by_direction_mₑ": {"in the ab plane": 37, "along c": "over 50"}, "hole_density_of_states_mass_mₑ": 18, "effective_density_of_valence_states_at_300_K_per_cm3": 1.9e+21, "distance_to_the_next_valence_band_of_its_spin_eV": 1.35}, "structure": {"cell": {"a": 6.048, "c": 8.409}, "sites": [["K", "4d", 0, 0.5, 0.25], ["Cd", "2a", 0, 0, 0], ["Fe", "2b", 0, 0, 0.5], ["F", "4e", 0, 0, 0.2628], ["F", "8h", 0.256, 0.256, 0]], "relaxed_in": "r²SCAN+U (U = 2.5 eV on Fe)", "starting_structure": "a calculated one from the Alexandria database"}, "ground_state": {"method": "r²SCAN+U", "program": "our DFT code", "energy_above_hull_meV_per_atom": 15, "magnetic_order": "antiferromagnetic"}, "repeats": [{"of": "a calculation of effective masses", "report": ["Carrier masses, on the structure that our DFT code relaxed, by BoltzTraP2 on VASP's bands in r²SCAN+U without spin–orbit coupling, whose gap is 1.44 eV. They are averaged over the carriers in all of a band edge's valleys at 300 K, with one relaxation time.", "Electrons: 0.52 mₑ in the ab plane and 0.55 along c, with a harmonic mean of 0.53. Their density-of-states mass, with all bands and valleys, is 0.53 mₑ. At the edge's own wavevector, the next band of its spin lies 1.53 eV higher. Among the states within 0.1 eV of the edge, that vertical distance falls to about 1.36 eV.", "Holes: 48.2 mₑ in the ab plane and over 100000 along c, with a harmonic mean of 72. Their density-of-states mass, with all bands and valleys, is 19.4 mₑ. At the edge's own wavevector, the next band of its spin lies 2.15 eV lower. Among the states within 0.1 eV of the edge, that vertical distance falls to about 1.70 eV.", "A mass over 50 mₑ is only rough, and the interpolation's noise can make it far too light.", "The magnetic cell is twice as large as the crystal's primitive cell. That folds the bands, so the next band can be the same one, brought from another wavevector.", "Each run chooses its own uniform k-mesh, which here has 245 points, so part of any difference from another run may be the mesh's.", "These masses can depend strongly on the U, and with the same U two codes differed by a quarter in one of our tests. Real carriers in such a crystal may hop as small polarons, which are left out.", "VASP can't search for the lowest filling of the d orbitals, so it was started from the one that our DFT code found, and kept that."], "run_times": {"this_calculation": ["Our DFT code, r²SCAN+U single point, 4 runs (20 atoms, spin-polarised): from 11 s (3×3×3 k-mesh, light settings) to 21 s (36 k-points) on 4 vCPUs (Intel Xeon), summing to 67 s.", "Our DFT code, r²SCAN+U single point (20 atoms, 150 k-points, spin-polarised): 20 s on 16 vCPUs (Intel Xeon).", "Our DFT code, r²SCAN+U search for the lowest filling of the orbitals, 2 runs (20 atoms, 8 k-points, spin-polarised, light settings): 18 to 42 s each on 4 vCPUs (Intel Xeon).", "BoltzTraP2, band interpolation and Boltzmann transport (20 atoms, 4 bands, 115 irreducible k-points): 3 s on 4 vCPUs (Intel Xeon)."]}}], "notes_on_the_results": {"notes": ["Holes: 36.7 mₑ in the ab plane and over 100000 along c, with a harmonic mean of 55. Their density-of-states mass, with all bands and valleys, is 17.8 mₑ. At the edge's own wavevector, the next band of its spin lies 1.78 eV lower. Among the states within 0.1 eV of the edge, that vertical distance falls to about 1.35 eV.", "The magnetic cell is twice as large as the crystal's primitive cell. That folds the bands, so the next band can be the same one, brought from another wavevector."], "on_the_method": {"known_error": "We have no test on magnets or on bands as narrow as its holes', whose masses depend strongly on the functional and the U, and whose real carriers often hop as small polarons."}}, "run_times": {"this_property": ["Our DFT code, r²SCAN+U single point with band energies, 5 runs (20 atoms, 144 k-points, spin-polarised): from 15 s (bands at 46 k-points) to 50 s (bands at 320 k-points) on 16 vCPUs (Intel Xeon), summing to 2.4 min.", "BoltzTraP2, band interpolation and Boltzmann transport (20 atoms, 4 bands, 115 irreducible k-points): 4 s on 4 vCPUs (AMD EPYC).", "Together these used 39 vCPU-minutes."]}}